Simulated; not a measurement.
{"formula": "Tl2ErF5", "space_group": "Immm", "property": "refractive index and optical absorption", "method": {"name": "r²SCAN by independent particles, moved to HSE06's gap, without excitons, local fields, phonons or spin–orbit coupling", "program": "our DFT code", "known_error": "We have no test with 4f electrons held in the core, and in our tests on 54 other crystals with direct gaps over 1.2 eV, it missed the refractive index measured below the gap by 3% on average."}, "notes": ["If p, d or f levels of Tl form a band edge, spin–orbit coupling mixes them, which can shrink the spread between polarisations. The 4f electrons of Er are held in the core, so every transition from or to them is missing, and the real crystal can absorb light below these onsets.", "The onsets rest on HSE06's gap, which is too narrow in such halides, and leave out excitons, which lower a real edge and so take back part of that error. In our tests on five, that gap lay from 1.5 eV under the measured edge of absorption to 0.3 above it.", "In our tests on five halides of Tl or Pb, HSE06's gap with the coupling was 0.4 to 1.0 eV narrower than the measured one.", "Coordinates of k are in the reciprocal axes of the conventional cell.", "The remaining notes are on the crystal's structure and ground state.", "Er is calculated as trivalent, with its 4f electrons held in the core, so their moment and levels are left out. Its PAW file is pslibrary's, regenerated with an added f projector that was set by agreement with VASP.", "The gap in r²SCAN is usually too narrow, but the 4f levels that are left out, above all Pr's and Tb's, can really lie inside a wide gap, and make the real one narrower still.", "With spin–orbit coupling a gap in r²SCAN is usually too narrow, so it needn't be nearer the real one than the gap without.", "The ground state's values with spin–orbit coupling are our DFT code's without it, plus the changes that VASP finds in r²SCAN, since our DFT code can't add it with our PAW files that hold 4f electrons in the core."], "caution": "Some of these results are doubtful; see the notes after them.", "structure": {"cell": {"a": 4.339, "b": 6.437, "c": 11.445}, "sites": [["Tl", "4i", 0, 0, 0.3352], ["Er", "2a", 0, 0, 0], ["F", "2b", 0, 0.5, 0.5], ["F", "8l", 0, 0.2258, 0.1372]], "relaxed_in": "r²SCAN", "starting_structure": "a calculated one from the Alexandria database"}, "values": {"refractive_index_at_long_wavelengths": 1.7, "electronic_permittivity": 2.9, "refractive_index_at_589_nm": 1.74, "refractive_index_at_589_nm_by_polarisation": {"along a": 1.7, "along b": 1.71, "along c": 1.8}, "birefringence_at_long_wavelengths": 0.087, "birefringence_at_589_nm": 0.102, "abbe_number": 30, "onset_of_direct_absorption_at_1_per_μm_eV": 5.3, "onset_above_band_gap_eV": 0.42, "onset_of_direct_absorption_at_10_per_μm_eV": 5.55, "direct_absorption_at_589_nm_per_μm": 0, "efficiency_of_an_ideal_solar_cell_0.5_μm_thick_by_direct_absorption_percent": 0.0}, "ground_state": {"method": "r²SCAN", "program": "our DFT code", "energy_above_hull_meV_per_atom": 48, "magnetic_order_without_4f_moments": "none"}, "notes_on_the_results": {"notes": ["Every transition is moved up by 0.64 eV, which makes the least direct gap 5.29 eV, as in HSE06. The band gap in HSE06 is 4.88 eV, and without phonons nothing is absorbed between the two.", "The transition across r²SCAN's least direct gap, at a point near k = (0.46, 0, 0), is allowed: its Kane energy 2|p|²/m is 1.60 eV, as a mean over polarisations (0.00 along a, 0.00 along b and 4.8 along c).", "Some polarisation reaches 1 per μm at 5.29 eV, and at 5.75 eV all of them do, a spread of 0.46 eV. By axis, it is first reached at 5.75 eV along a, 5.63 eV along b and 5.29 eV along c.", "Up to 12 eV, the mean ε₂, smoothed by 0.1 eV, has peaks of 4.9 at 5.9 eV, 2.9 at 6.6 eV, 3.3 at 8.9 eV and 2.3 at 11.0 eV.", "Spin–orbit coupling, which is left out, narrows the least direct gap by an estimated 0.19 eV, and may move the onsets by as much.", "The remaining notes are on the crystal's structure and ground state.", "The crystal's relaxation began in space group C2/c with 16 atoms in the primitive cell, and ended within 0.03 Å of the higher symmetry of space group Immm.", "The ground state's band edges weren't searched for again with spin–orbit coupling, so its gap with that may be too wide."]}, "run_times": {"this_property": ["Our DFT code, HSE06 single point with band energies (8 atoms, 45 k-points, bands at 8 k-points): 53 s on 16 vCPUs (AMD EPYC).", "Our DFT code, r²SCAN single point with independent-particle optics (8 atoms, 120 k-points, 60-point k-mesh for the optics, 73 bands, k·p interpolation between the k-points): 31 s on 4 vCPUs (AMD EPYC).", "Our DFT code, r²SCAN single point with independent-particle optics (8 atoms, 120 k-points, 1 k-point for the optics, 24 empty bands): 10 s on 4 vCPUs (AMD EPYC).", "Together these used 17 vCPU-minutes."]}}